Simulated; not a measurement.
{"material": "amorphous Si₀.₈Ti₀.₂O₂ on 4H-SiC", "family": "amorphous insulators on GaN and silicon carbide", "design": {"channel": "4H-SiC", "host": "Si", "guest": "Ti", "share": 0.2, "nitrogen": 0}, "what": "one periodic stack of amorphous Si₀.₈Ti₀.₂O₂ and 4H-SiC(0001), with two interfaces", "formula": "Ti7C120H24O82Si148", "method": "Quenched from the melt with the learned potential PET-MAD, and partly relaxed in r²SCAN with the channel's inner planes held. The barriers use this stack's line-up, HSE06 edges for the channel, and dielectric-dependent PBE0 edges for the vibrating glass. The channel is two mirrored halves, whose backs are capped with hydrogen and face each other across a gap.", "check_against_measurements": {"summary": "Barriers for holes were compared with 18 photoemission values from three groups, mostly of simple oxides on GaN. A change of insulator within one group's values was 0.63 eV off, against 1.03 eV for predicting no change, but among the metal oxides alone it was hardly better than predicting no change. Barriers for electrons failed the same check (1.6 eV off, no better than no change), and oxynitrides, the interface's own dipole and the other properties are unchecked.", "properties": {"barrier for holes": {"bar": "missed, with an error in a change of 0.63 eV, where 0.5 was allowed and predicting no change gives 1.03", "least_change_taken_as_resolved": "0.65 eV"}}, "failed": {"barrier for electrons": "an error in a change of 1.63 eV, against a bar of 0.50 and 1.60 for predicting no change"}}, "known_limit": "Against 12 measured cases on GaN and SiC, ten of this method's conduction edges were within about 0.8 eV, as often high as low. MgO's was about 3 eV too low, and that of an oxide of Al and Ti 1.5 eV too high. So a change in the barrier for electrons between insulators was no better than predicting none.", "caveats": ["By our own rule, a cell is partly crystallised if its cations' strongest Bragg peak is over half a perfect crystal's. Glassy ones have 0.15 to 0.4 of it, and some lie between.", "The hybrid's gaps of these glasses can miss those of real films by about 2 eV either way. Silica's is 9.9 eV against a measured 8.9 (Afanas'ev and Stesmans, 2000), and MgO's barriers on GaN are 2.3 eV for holes and 0.1 for electrons, against a measured 1.2 and 2.8 (Supardan and colleagues, 2019)."], "against_photoemission": "This very pair wasn't compared. In the check's SiO₂ on 4H-SiC, the insulator's conduction edge over the channel's valence edge is 0.13 eV above one group's measured value, and the barrier for holes is 0.88 eV above one group's measured value. This design may miss by another amount.", "quench_ps": 13.8, "partly_crystallised": false, "strongest_bragg_peak_of_the_cations": 0.232, "barriers_ev": {"electrons": 1.528, "holes": 3.092}, "r2scan_gap_at_one_k_point_ev": 2.565, "largest_force_left_ev_angstrom": 0.06, "structure_from_learned_potential": {"lattice_angstrom": [[9.228, 5.328, 0.0], [-9.228, 5.328, 0.0], [0.0, 0.0, 46.278]], "sites_fractional": [["Si", 0.9988, 0.4994, 0.5922], ["Si", 0.1655, 0.8337, 0.5919], ["Si", 0.0073, 0.0002, 0.5923], ["Si", 0.1686, 0.3352, 0.5959], ["Si", 0.3342, 0.6677, 0.5923], ["Si", 0.3376, 0.1691, 0.5905], ["Si", 0.5008, 0.5014, 0.5912], ["Si", 0.6688, 0.8301, 0.5925], ["Si", 0.5028, 0.0041, 0.5912], ["Si", 0.669, 0.3343, 0.5907], ["Si", 0.8293, 0.6645, 0.5905], ["Si", 0.8341, 0.163, 0.5929], ["C", 0.1668, 0.667, 0.5791], ["C", 0.3333, 0.9992, 0.5779], ["C", 0.1699, 0.1707, 0.5794], ["C", 0.3321, 0.4995, 0.5795], ["C", 0.503, 0.8355, 0.5797], ["C", 0.5027, 0.3359, 0.5775], ["C", 0.6652, 0.6664, 0.5768], ["C", 0.8367, 0.9979, 0.5796], ["C", 0.6709, 0.1678, 0.5778], ["C", 0.8342, 0.5001, 0.5781], ["C", 0.9991, 0.8314, 0.5781], ["C", 0.0015, 0.3324, 0.5802], ["Si", 0.1666, 0.6667, 0.538], ["Si", 0.3331, 0.9996, 0.5374], ["Si", 0.1671, 0.1681, 0.5382], ["Si", 0.3324, 0.4993, 0.5383], ["Si", 0.5006, 0.8336, 0.5381], ["Si", 0.5005, 0.334, 0.5372], ["Si", 0.6662, 0.6668, 0.537], ["Si", 0.8339, 0.9994, 0.5382], ["Si", 0.6677, 0.1669, 0.5375], ["Si", 0.8334, 0.4998, 0.5374], ["Si", 0.9997, 0.8331, 0.5376], ["Si", 0.0005, 0.333, 0.5386], ["C", 0.1667, 0.5, 0.5243], ["C", 0.3333, 0.8333, 0.5243], ["C", 0.1667, 1.0, 0.5243], ["C", 0.3333, 0.3333, 0.5243], ["C", 0.5, 0.6667, 0.5243], ["C", 0.5, 0.1667, 0.5243], ["C", 0.6667, 0.5, 0.5243], ["C", 0.8333, 0.8333, 0.5243], ["C", 0.6667, 1.0, 0.5243], ["C", 0.8333, 0.3333, 0.5243], ["C", 0.0, 0.6667, 0.5243], ["C", 0.0, 0.1667, 0.5243], ["Si", 0.1667, 0.5, 0.4833], ["Si", 0.3333, 0.8333, 0.4833], ["Si", 0.1667, 1.0, 0.4833], ["Si", 0.3333, 0.3333, 0.4833], ["Si", 0.5, 0.6667, 0.4833], ["Si", 0.5, 0.1667, 0.4833], ["Si", 0.6667, 0.5, 0.4833], ["Si", 0.8333, 0.8333, 0.4833], ["Si", 0.6667, 1.0, 0.4833], ["Si", 0.8333, 0.3333, 0.4833], ["Si", 0.0, 0.6667, 0.4833], ["Si", 0.0, 0.1667, 0.4833], ["C", 0.1667, 0.6667, 0.4697], ["C", 0.3333, 0.0, 0.4697], ["C", 0.1667, 0.1667, 0.4697], ["C", 0.3333, 0.5, 0.4697], ["C", 0.5, 0.8333, 0.4697], ["C", 0.5, 0.3333, 0.4697], ["C", 0.6667, 0.6667, 0.4697], ["C", 0.8333, 0.0, 0.4697], ["C", 0.6667, 0.1667, 0.4697], ["C", 0.8333, 0.5, 0.4697], ["C", 0.0, 0.8333, 0.4697], ["C", 0.0, 0.3333, 0.4697], ["Si", 0.1667, 0.6667, 0.4289], ["Si", 0.3333, 0.0, 0.4289], ["Si", 0.1667, 0.1667, 0.4289], ["Si", 0.3333, 0.5, 0.4289], ["Si", 0.5, 0.8333, 0.4289], ["Si", 0.5, 0.3333, 0.4289], ["Si", 0.6667, 0.6667, 0.4289], ["Si", 0.8333, 0.0, 0.4289], ["Si", 0.6667, 0.1667, 0.4289], ["Si", 0.8333, 0.5, 0.4289], ["Si", 0.0, 0.8333, 0.4289], ["Si", 0.0, 0.3333, 0.4289], ["C", 1.0, 0.5, 0.4155], ["C", 0.1667, 0.8333, 0.4155], ["C", 0.0, 0.0, 0.4155], ["C", 0.1667, 0.3333, 0.4155], ["C", 0.3333, 0.6667, 0.4155], ["C", 0.3333, 0.1667, 0.4155], ["C", 0.5, 0.5, 0.4155], ["C", 0.6667, 0.8333, 0.4155], ["C", 0.5, 1.0, 0.4155], ["C", 0.6667, 0.3333, 0.4155], ["C", 0.8333, 0.6667, 0.4155], ["C", 0.8333, 0.1667, 0.4155], ["Si", 1.0, 0.5, 0.3745], ["Si", 0.1667, 0.8333, 0.3745], ["Si", 0.0, 0.0, 0.3745], ["Si", 0.1667, 0.3333, 0.3745], ["Si", 0.3333, 0.6667, 0.3745], ["Si", 0.3333, 0.1667, 0.3745], ["Si", 0.5, 0.5, 0.3745], ["Si", 0.6667, 0.8333, 0.3745], ["Si", 0.5, 1.0, 0.3745], ["Si", 0.6667, 0.3333, 0.3745], ["Si", 0.8333, 0.6667, 0.3745], ["Si", 0.8333, 0.1667, 0.3745], ["C", 0.1667, 0.6667, 0.3609], ["C", 0.3333, 0.0, 0.3609], ["C", 0.1667, 0.1667, 0.3609], ["C", 0.3333, 0.5, 0.3609], ["C", 0.5, 0.8333, 0.3609], ["C", 0.5, 0.3333, 0.3609], ["C", 0.6667, 0.6667, 0.3609], ["C", 0.8333, 0.0, 0.3609], ["C", 0.6667, 0.1667, 0.3609], ["C", 0.8333, 0.5, 0.3609], ["C", 0.0, 0.8333, 0.3609], ["C", 0.0, 0.3333, 0.3609], ["H", 0.1667, 0.6667, 0.3378], ["H", 0.3333, 0.0, 0.3378], ["H", 0.1667, 0.1667, 0.3378], ["H", 0.3333, 0.5, 0.3378], ["H", 0.5, 0.8333, 0.3378], ["H", 0.5, 0.3333, 0.3378], ["H", 0.6667, 0.6667, 0.3378], ["H", 0.8333, 0.0, 0.3378], ["H", 0.6667, 0.1667, 0.3378], ["H", 0.8333, 0.5, 0.3378], ["H", 0.0, 0.8333, 0.3378], ["H", 0.0, 0.3333, 0.3378], ["Si", 0.0049, 0.5055, 1.0], ["Si", 0.1665, 0.8402, 0.0022], ["Si", 0.0022, 0.0052, 0.0017], ["Si", 0.1668, 0.3333, 0.9999], ["Si", 0.3318, 0.6746, 0.0007], ["Si", 0.3336, 0.1717, 0.001], ["Si", 0.5042, 0.5162, 0.9985], ["Si", 0.6643, 0.8411, 0.0014], ["Si", 0.4995, 0.005, 0.0008], ["Si", 0.6734, 0.3419, 0.9955], ["Si", 0.832, 0.6747, 0.0005], ["Si", 0.8289, 0.1666, 0.9981], ["C", 0.1661, 0.6724, 0.0145], ["C", 0.3352, 0.0057, 0.0145], ["C", 0.1683, 0.1707, 0.0152], ["C", 0.333, 0.5053, 0.0125], ["C", 0.498, 0.838, 0.0147], ["C", 0.5046, 0.343, 0.0101], ["C", 0.6672, 0.675, 0.0145], ["C", 0.8344, 0.0053, 0.0135], ["C", 0.6675, 0.1744, 0.0125], ["C", 0.8353, 0.5055, 0.0118], ["C", 0.9988, 0.8369, 0.0147], ["C", 0.9977, 0.3336, 0.0123], ["Si", 0.1664, 0.6675, 0.0549], ["Si", 0.3339, 0.0009, 0.0549], ["Si", 0.167, 0.1674, 0.0551], ["Si", 0.3336, 0.5008, 0.0539], ["Si", 0.4994, 0.8338, 0.0549], ["Si", 0.5016, 0.3354, 0.0532], ["Si", 0.6665, 0.6681, 0.0548], ["Si", 0.8336, 0.0013, 0.0545], ["Si", 0.6672, 0.169, 0.0537], ["Si", 0.8332, 0.5002, 0.0536], ["Si", 0.9994, 0.8335, 0.055], ["Si", 0.9989, 0.3326, 0.0538], ["C", 0.1667, 0.5, 0.0679], ["C", 0.3333, 0.8333, 0.0679], ["C", 0.1667, 1.0, 0.0679], ["C", 0.3333, 0.3333, 0.0679], ["C", 0.5, 0.6667, 0.0679], ["C", 0.5, 0.1667, 0.0679], ["C", 0.6667, 0.5, 0.0679], ["C", 0.8333, 0.8333, 0.0679], ["C", 0.6667, 1.0, 0.0679], ["C", 0.8333, 0.3333, 0.0679], ["C", 0.0, 0.6667, 0.0679], ["C", 0.0, 0.1667, 0.0679], ["Si", 0.1667, 0.5, 0.1088], ["Si", 0.3333, 0.8333, 0.1088], ["Si", 0.1667, 1.0, 0.1088], ["Si", 0.3333, 0.3333, 0.1088], ["Si", 0.5, 0.6667, 0.1088], ["Si", 0.5, 0.1667, 0.1088], ["Si", 0.6667, 0.5, 0.1088], ["Si", 0.8333, 0.8333, 0.1088], ["Si", 0.6667, 1.0, 0.1088], ["Si", 0.8333, 0.3333, 0.1088], ["Si", 0.0, 0.6667, 0.1088], ["Si", 0.0, 0.1667, 0.1088], ["C", 0.1667, 0.6667, 0.1224], ["C", 0.3333, 0.0, 0.1224], ["C", 0.1667, 0.1667, 0.1224], ["C", 0.3333, 0.5, 0.1224], ["C", 0.5, 0.8333, 0.1224], ["C", 0.5, 0.3333, 0.1224], ["C", 0.6667, 0.6667, 0.1224], ["C", 0.8333, 0.0, 0.1224], ["C", 0.6667, 0.1667, 0.1224], ["C", 0.8333, 0.5, 0.1224], ["C", 0.0, 0.8333, 0.1224], ["C", 0.0, 0.3333, 0.1224], ["Si", 0.1667, 0.6667, 0.1632], ["Si", 0.3333, 0.0, 0.1632], ["Si", 0.1667, 0.1667, 0.1632], ["Si", 0.3333, 0.5, 0.1632], ["Si", 0.5, 0.8333, 0.1632], ["Si", 0.5, 0.3333, 0.1632], ["Si", 0.6667, 0.6667, 0.1632], ["Si", 0.8333, 0.0, 0.1632], ["Si", 0.6667, 0.1667, 0.1632], ["Si", 0.8333, 0.5, 0.1632], ["Si", 0.0, 0.8333, 0.1632], ["Si", 0.0, 0.3333, 0.1632], ["C", 1.0, 0.5, 0.1767], ["C", 0.1667, 0.8333, 0.1767], ["C", 0.0, 0.0, 0.1767], ["C", 0.1667, 0.3333, 0.1767], ["C", 0.3333, 0.6667, 0.1767], ["C", 0.3333, 0.1667, 0.1767], ["C", 0.5, 0.5, 0.1767], ["C", 0.6667, 0.8333, 0.1767], ["C", 0.5, 1.0, 0.1767], ["C", 0.6667, 0.3333, 0.1767], ["C", 0.8333, 0.6667, 0.1767], ["C", 0.8333, 0.1667, 0.1767], ["Si", 1.0, 0.5, 0.2176], ["Si", 0.1667, 0.8333, 0.2176], ["Si", 0.0, 0.0, 0.2176], ["Si", 0.1667, 0.3333, 0.2176], ["Si", 0.3333, 0.6667, 0.2176], ["Si", 0.3333, 0.1667, 0.2176], ["Si", 0.5, 0.5, 0.2176], ["Si", 0.6667, 0.8333, 0.2176], ["Si", 0.5, 1.0, 0.2176], ["Si", 0.6667, 0.3333, 0.2176], ["Si", 0.8333, 0.6667, 0.2176], ["Si", 0.8333, 0.1667, 0.2176], ["C", 0.1667, 0.6667, 0.2313], ["C", 0.3333, 0.0, 0.2313], ["C", 0.1667, 0.1667, 0.2313], ["C", 0.3333, 0.5, 0.2313], ["C", 0.5, 0.8333, 0.2313], ["C", 0.5, 0.3333, 0.2313], ["C", 0.6667, 0.6667, 0.2313], ["C", 0.8333, 0.0, 0.2313], ["C", 0.6667, 0.1667, 0.2313], ["C", 0.8333, 0.5, 0.2313], ["C", 0.0, 0.8333, 0.2313], ["C", 0.0, 0.3333, 0.2313], ["H", 0.1667, 0.6667, 0.2544], ["H", 0.3333, 0.0, 0.2544], ["H", 0.1667, 0.1667, 0.2544], ["H", 0.3333, 0.5, 0.2544], ["H", 0.5, 0.8333, 0.2544], ["H", 0.5, 0.3333, 0.2544], ["H", 0.6667, 0.6667, 0.2544], ["H", 0.8333, 0.0, 0.2544], ["H", 0.6667, 0.1667, 0.2544], ["H", 0.8333, 0.5, 0.2544], ["H", 0.0, 0.8333, 0.2544], ["H", 0.0, 0.3333, 0.2544], ["O", 0.1589, 0.5691, 0.6713], ["Ti", 0.85, 0.6681, 0.6889], ["O", 0.4472, 0.2268, 0.8559], ["O", 0.9544, 0.7753, 0.9063], ["O", 0.9983, 0.1304, 0.7966], ["O", 0.3634, 0.8601, 0.8827], ["O", 0.9499, 0.4247, 0.8089], ["O", 0.9861, 0.5005, 0.627], ["O", 0.4998, 0.1821, 0.6731], ["O", 0.0196, 0.2198, 0.9093], ["O", 0.7309, 0.9961, 0.7705], ["O", 0.2013, 0.5077, 0.923], ["O", 0.5909, 0.0907, 0.8662], ["Si", 0.1658, 0.0003, 0.953], ["O", 0.2632, 0.8175, 0.8279], ["Ti", 0.9959, 0.1601, 0.8721], ["O", 0.2222, 0.9087, 0.7544], ["O", 0.6679, 0.804, 0.6279], ["Si", 0.1743, 0.2376, 0.7962], ["O", 0.2159, 0.2975, 0.7631], ["O", 0.1668, 0.3164, 0.9654], ["Ti", 0.1625, 0.2261, 0.9307], ["O", 0.8844, 0.498, 0.9122], ["O", 0.353, 0.8613, 0.6674], ["Si", 0.3486, 0.1539, 0.6886], ["Si", 0.0487, 0.524, 0.7821], ["Si", 0.5092, 0.1769, 0.6387], ["O", 0.4614, 0.6302, 0.8967], ["O", 0.5108, 0.0342, 0.6262], ["O", 0.6561, 0.5187, 0.9227], ["O", 0.4512, 0.7098, 0.6805], ["Si", 0.8348, 0.8115, 0.8942], ["Si", 0.5406, 0.9432, 0.8835], ["O", 0.9892, 0.1223, 0.6721], ["Si", 0.3406, 0.7488, 0.8096], ["O", 0.9323, 0.3164, 0.6708], ["O", 0.2606, 0.1631, 0.8112], ["Ti", 0.0218, 0.8007, 0.7571], ["O", 0.4903, 0.8757, 0.7969], ["Si", 0.3165, 0.6963, 0.6607], ["O", 0.3101, 0.1473, 0.966], ["Si", 0.3025, 0.4904, 0.8999], ["O", 0.7959, 0.135, 0.9628], ["Si", 0.0101, 0.6611, 0.9031], ["O", 0.2154, 0.459, 0.8691], ["O", 0.965, 0.8164, 0.6679], ["O", 0.3176, 0.6861, 0.9657], ["Si", 0.678, 0.6474, 0.944], ["O", 0.7065, 0.1631, 0.8074], ["Si", 0.0975, 0.3119, 0.742], ["O", 0.987, 0.6322, 0.774], ["Si", 0.6449, 0.9931, 0.9503], ["O", 0.5163, 0.5179, 0.6266], ["O", 0.6522, 0.8577, 0.9663], ["Si", 0.9888, 0.4819, 0.6615], ["O", 0.8153, 0.6834, 0.9656], ["O", 0.7368, 0.3494, 0.8476], ["O", 0.7392, 0.696, 0.8689], ["O", 0.2062, 0.3809, 0.8143], ["Si", 0.5982, 0.2447, 0.868], ["O", 0.0438, 0.4173, 0.7565], ["O", 0.8991, 0.9694, 0.88], ["O", 0.0377, 0.002, 0.627], ["Ti", 0.5124, 0.9023, 0.689], ["Si", 0.1005, 0.9253, 0.6487], ["O", 0.2223, 0.6325, 0.7877], ["Si", 0.3063, 0.4809, 0.8395], ["O", 0.6114, 0.9762, 0.9162], ["O", 0.5293, 0.5637, 0.9641], ["O", 0.8258, 0.1414, 0.6278], ["O", 0.6749, 0.6398, 0.6747], ["Si", 0.8266, 0.2916, 0.828], ["O", 0.6243, 0.2838, 0.9022], ["Ti", 0.5629, 0.6729, 0.863], ["O", 0.9277, 0.901, 0.7673], ["Si", 0.1749, 0.6066, 0.945], ["O", 0.1661, 0.0536, 0.9209], ["O", 0.0315, 0.514, 0.9652], ["O", 0.1714, 0.3397, 0.6314], ["O", 0.8897, 0.5297, 0.6785], ["O", 0.5106, 0.0024, 0.9655], ["Si", 0.8521, 0.1436, 0.6625], ["O", 0.0239, 0.0069, 0.9665], ["O", 0.4573, 0.4868, 0.8465], ["O", 0.8017, 0.6539, 0.6253], ["Si", 0.2318, 0.837, 0.8611], ["O", 0.9225, 0.7277, 0.7246], ["Si", 0.6614, 0.6552, 0.6405], ["O", 0.3116, 0.2806, 0.6815], ["O", 0.5191, 0.0868, 0.7657], ["O", 0.334, 0.6708, 0.6272], ["O", 0.6952, 0.3525, 0.9595], ["O", 0.6028, 0.8611, 0.8641], ["Ti", 0.1546, 0.2983, 0.6731], ["O", 0.1545, 0.3654, 0.7098], ["O", 0.7305, 0.785, 0.9222], ["O", 0.3737, 0.1304, 0.722], ["Si", 0.6133, 0.0335, 0.785], ["O", 0.6536, 0.3186, 0.6262], ["O", 0.2102, 0.9761, 0.8582], ["Si", 0.2779, 0.1402, 0.8464], ["O", 0.1443, 0.7107, 0.925], ["O", 0.1566, 0.8402, 0.6273], ["Si", 0.7186, 0.4102, 0.9252], ["O", 0.3187, 0.3553, 0.9111], ["O", 0.364, 0.173, 0.6255], ["Si", 0.8996, 0.0376, 0.7686], ["O", 0.7023, 0.0392, 0.6787], ["O", 0.1658, 0.8616, 0.967], ["O", 0.3834, 0.6548, 0.8313], ["O", 0.2153, 0.0152, 0.6734], ["O", 0.9043, 0.2281, 0.849], ["O", 0.0842, 0.6913, 0.8711], ["Si", 0.3869, 0.0111, 0.7422], ["O", 0.173, 0.1944, 0.8599], ["O", 0.4443, 0.9205, 0.7232], ["O", 0.962, 0.1452, 0.7407]]}, "structure_after_r2scan": {"lattice_angstrom": [[9.228, 5.328, 0.0], [-9.228, 5.328, 0.0], [0.0, 0.0, 46.278]], "sites_fractional": [["Si", 0.9984, 0.4971, 0.5922], ["Si", 0.1658, 0.8311, 0.5914], ["Si", 0.007, 0.9971, 0.5923], ["Si", 0.168, 0.3322, 0.596], ["Si", 0.3331, 0.6647, 0.5922], ["Si", 0.3371, 0.1671, 0.5906], ["Si", 0.5009, 0.4992, 0.5911], ["Si", 0.6682, 0.8282, 0.5925], ["Si", 0.5021, 0.0023, 0.5912], ["Si", 0.6684, 0.3322, 0.5908], ["Si", 0.8298, 0.6631, 0.5904], ["Si", 0.8335, 0.1606, 0.5928], ["C", 0.1664, 0.6644, 0.579], ["C", 0.3329, 0.9975, 0.5778], ["C", 0.1693, 0.1681, 0.5796], ["C", 0.3321, 0.4974, 0.5796], ["C", 0.5019, 0.8334, 0.5799], ["C", 0.5022, 0.334, 0.5776], ["C", 0.6654, 0.6648, 0.5767], ["C", 0.8366, 0.996, 0.5797], ["C", 0.6706, 0.1659, 0.5779], ["C", 0.8341, 0.4984, 0.5783], ["C", 0.9992, 0.8294, 0.5779], ["C", 0.0009, 0.3303, 0.5803], ["Si", 0.1664, 0.6662, 0.538], ["Si", 0.333, 0.9993, 0.5375], ["Si", 0.1671, 0.1676, 0.5383], ["Si", 0.3324, 0.4988, 0.5383], ["Si", 0.5005, 0.8334, 0.5382], ["Si", 0.5004, 0.3338, 0.5373], ["Si", 0.6662, 0.6665, 0.537], ["Si", 0.8339, 0.9989, 0.5383], ["Si", 0.6678, 0.1667, 0.5376], ["Si", 0.8333, 0.4994, 0.5375], ["Si", 0.9996, 0.8326, 0.5375], ["Si", 0.0005, 0.3326, 0.5387], ["C", 0.1667, 0.5, 0.5243], ["C", 0.3333, 0.8333, 0.5243], ["C", 0.1667, 1.0, 0.5243], ["C", 0.3333, 0.3333, 0.5243], ["C", 0.5, 0.6667, 0.5243], ["C", 0.5, 0.1667, 0.5243], ["C", 0.6667, 0.5, 0.5243], ["C", 0.8333, 0.8333, 0.5243], ["C", 0.6667, 1.0, 0.5243], ["C", 0.8333, 0.3333, 0.5243], ["C", 0.0, 0.6667, 0.5243], ["C", 0.0, 0.1667, 0.5243], ["Si", 0.1667, 0.5, 0.4833], ["Si", 0.3333, 0.8333, 0.4833], ["Si", 0.1667, 1.0, 0.4833], ["Si", 0.3333, 0.3333, 0.4833], ["Si", 0.5, 0.6667, 0.4833], ["Si", 0.5, 0.1667, 0.4833], ["Si", 0.6667, 0.5, 0.4833], ["Si", 0.8333, 0.8333, 0.4833], ["Si", 0.6667, 1.0, 0.4833], ["Si", 0.8333, 0.3333, 0.4833], ["Si", 0.0, 0.6667, 0.4833], ["Si", 0.0, 0.1667, 0.4833], ["C", 0.1667, 0.6667, 0.4697], ["C", 0.3333, 0.0, 0.4697], ["C", 0.1667, 0.1667, 0.4697], ["C", 0.3333, 0.5, 0.4697], ["C", 0.5, 0.8333, 0.4697], ["C", 0.5, 0.3333, 0.4697], ["C", 0.6667, 0.6667, 0.4697], ["C", 0.8333, 0.0, 0.4697], ["C", 0.6667, 0.1667, 0.4697], ["C", 0.8333, 0.5, 0.4697], ["C", 0.0, 0.8333, 0.4697], ["C", 0.0, 0.3333, 0.4697], ["Si", 0.1667, 0.6667, 0.4289], ["Si", 0.3333, 0.0, 0.4289], ["Si", 0.1667, 0.1667, 0.4289], ["Si", 0.3333, 0.5, 0.4289], ["Si", 0.5, 0.8333, 0.4289], ["Si", 0.5, 0.3333, 0.4289], ["Si", 0.6667, 0.6667, 0.4289], ["Si", 0.8333, 0.0, 0.4289], ["Si", 0.6667, 0.1667, 0.4289], ["Si", 0.8333, 0.5, 0.4289], ["Si", 0.0, 0.8333, 0.4289], ["Si", 0.0, 0.3333, 0.4289], ["C", 1.0, 0.5, 0.4155], ["C", 0.1667, 0.8333, 0.4155], ["C", 0.0, 0.0, 0.4155], ["C", 0.1667, 0.3333, 0.4155], ["C", 0.3333, 0.6667, 0.4155], ["C", 0.3333, 0.1667, 0.4155], ["C", 0.5, 0.5, 0.4155], ["C", 0.6667, 0.8333, 0.4155], ["C", 0.5, 1.0, 0.4155], ["C", 0.6667, 0.3333, 0.4155], ["C", 0.8333, 0.6667, 0.4155], ["C", 0.8333, 0.1667, 0.4155], ["Si", 1.0, 0.5, 0.3745], ["Si", 0.1667, 0.8333, 0.3745], ["Si", 0.0, 0.0, 0.3745], ["Si", 0.1667, 0.3333, 0.3745], ["Si", 0.3333, 0.6667, 0.3745], ["Si", 0.3333, 0.1667, 0.3745], ["Si", 0.5, 0.5, 0.3745], ["Si", 0.6667, 0.8333, 0.3745], ["Si", 0.5, 1.0, 0.3745], ["Si", 0.6667, 0.3333, 0.3745], ["Si", 0.8333, 0.6667, 0.3745], ["Si", 0.8333, 0.1667, 0.3745], ["C", 0.1667, 0.6667, 0.3609], ["C", 0.3333, 0.0, 0.3609], ["C", 0.1667, 0.1667, 0.3609], ["C", 0.3333, 0.5, 0.3609], ["C", 0.5, 0.8333, 0.3609], ["C", 0.5, 0.3333, 0.3609], ["C", 0.6667, 0.6667, 0.3609], ["C", 0.8333, 0.0, 0.3609], ["C", 0.6667, 0.1667, 0.3609], ["C", 0.8333, 0.5, 0.3609], ["C", 0.0, 0.8333, 0.3609], ["C", 0.0, 0.3333, 0.3609], ["H", 0.1667, 0.6667, 0.3378], ["H", 0.3333, 0.0, 0.3378], ["H", 0.1667, 0.1667, 0.3378], ["H", 0.3333, 0.5, 0.3378], ["H", 0.5, 0.8333, 0.3378], ["H", 0.5, 0.3333, 0.3378], ["H", 0.6667, 0.6667, 0.3378], ["H", 0.8333, 0.0, 0.3378], ["H", 0.6667, 0.1667, 0.3378], ["H", 0.8333, 0.5, 0.3378], ["H", 0.0, 0.8333, 0.3378], ["H", 0.0, 0.3333, 0.3378], ["Si", 0.0025, 0.5016, 0.0004], ["Si", 0.1652, 0.836, 0.0025], ["Si", 0.0011, 0.0019, 0.0018], ["Si", 0.164, 0.3297, 0.0001], ["Si", 0.3299, 0.67, 0.0004], ["Si", 0.3319, 0.1676, 0.001], ["Si", 0.5021, 0.511, 0.9988], ["Si", 0.6631, 0.8368, 0.0014], ["Si", 0.498, 0.001, 0.0009], ["Si", 0.6709, 0.3367, 0.9961], ["Si", 0.8301, 0.6701, 0.0005], ["Si", 0.827, 0.1628, 0.9982], ["C", 0.165, 0.669, 0.0146], ["C", 0.3341, 0.0024, 0.0146], ["C", 0.1671, 0.1679, 0.0151], ["C", 0.3314, 0.5015, 0.0125], ["C", 0.4964, 0.8339, 0.0146], ["C", 0.5027, 0.3389, 0.0103], ["C", 0.6658, 0.6713, 0.0145], ["C", 0.8335, 0.002, 0.0134], ["C", 0.6658, 0.1705, 0.0127], ["C", 0.8335, 0.5019, 0.0119], ["C", 0.9971, 0.8334, 0.0146], ["C", 0.9957, 0.3304, 0.0125], ["Si", 0.1664, 0.6671, 0.0549], ["Si", 0.3339, 0.0004, 0.0549], ["Si", 0.1667, 0.1669, 0.055], ["Si", 0.3332, 0.5002, 0.0539], ["Si", 0.4989, 0.8329, 0.0548], ["Si", 0.501, 0.3345, 0.0532], ["Si", 0.6663, 0.6676, 0.0547], ["Si", 0.8336, 0.0007, 0.0544], ["Si", 0.667, 0.1682, 0.0538], ["Si", 0.833, 0.4997, 0.0536], ["Si", 0.9989, 0.8328, 0.0549], ["Si", 0.9984, 0.3318, 0.0538], ["C", 0.1667, 0.5, 0.0679], ["C", 0.3333, 0.8333, 0.0679], ["C", 0.1667, 1.0, 0.0679], ["C", 0.3333, 0.3333, 0.0679], ["C", 0.5, 0.6667, 0.0679], ["C", 0.5, 0.1667, 0.0679], ["C", 0.6667, 0.5, 0.0679], ["C", 0.8333, 0.8333, 0.0679], ["C", 0.6667, 1.0, 0.0679], ["C", 0.8333, 0.3333, 0.0679], ["C", 0.0, 0.6667, 0.0679], ["C", 0.0, 0.1667, 0.0679], ["Si", 0.1667, 0.5, 0.1088], ["Si", 0.3333, 0.8333, 0.1088], ["Si", 0.1667, 1.0, 0.1088], ["Si", 0.3333, 0.3333, 0.1088], ["Si", 0.5, 0.6667, 0.1088], ["Si", 0.5, 0.1667, 0.1088], ["Si", 0.6667, 0.5, 0.1088], ["Si", 0.8333, 0.8333, 0.1088], ["Si", 0.6667, 1.0, 0.1088], ["Si", 0.8333, 0.3333, 0.1088], ["Si", 0.0, 0.6667, 0.1088], ["Si", 0.0, 0.1667, 0.1088], ["C", 0.1667, 0.6667, 0.1224], ["C", 0.3333, 0.0, 0.1224], ["C", 0.1667, 0.1667, 0.1224], ["C", 0.3333, 0.5, 0.1224], ["C", 0.5, 0.8333, 0.1224], ["C", 0.5, 0.3333, 0.1224], ["C", 0.6667, 0.6667, 0.1224], ["C", 0.8333, 0.0, 0.1224], ["C", 0.6667, 0.1667, 0.1224], ["C", 0.8333, 0.5, 0.1224], ["C", 0.0, 0.8333, 0.1224], ["C", 0.0, 0.3333, 0.1224], ["Si", 0.1667, 0.6667, 0.1632], ["Si", 0.3333, 0.0, 0.1632], ["Si", 0.1667, 0.1667, 0.1632], ["Si", 0.3333, 0.5, 0.1632], ["Si", 0.5, 0.8333, 0.1632], ["Si", 0.5, 0.3333, 0.1632], ["Si", 0.6667, 0.6667, 0.1632], ["Si", 0.8333, 0.0, 0.1632], ["Si", 0.6667, 0.1667, 0.1632], ["Si", 0.8333, 0.5, 0.1632], ["Si", 0.0, 0.8333, 0.1632], ["Si", 0.0, 0.3333, 0.1632], ["C", 1.0, 0.5, 0.1767], ["C", 0.1667, 0.8333, 0.1767], ["C", 0.0, 0.0, 0.1767], ["C", 0.1667, 0.3333, 0.1767], ["C", 0.3333, 0.6667, 0.1767], ["C", 0.3333, 0.1667, 0.1767], ["C", 0.5, 0.5, 0.1767], ["C", 0.6667, 0.8333, 0.1767], ["C", 0.5, 1.0, 0.1767], ["C", 0.6667, 0.3333, 0.1767], ["C", 0.8333, 0.6667, 0.1767], ["C", 0.8333, 0.1667, 0.1767], ["Si", 1.0, 0.5, 0.2176], ["Si", 0.1667, 0.8333, 0.2176], ["Si", 0.0, 0.0, 0.2176], ["Si", 0.1667, 0.3333, 0.2176], ["Si", 0.3333, 0.6667, 0.2176], ["Si", 0.3333, 0.1667, 0.2176], ["Si", 0.5, 0.5, 0.2176], ["Si", 0.6667, 0.8333, 0.2176], ["Si", 0.5, 1.0, 0.2176], ["Si", 0.6667, 0.3333, 0.2176], ["Si", 0.8333, 0.6667, 0.2176], ["Si", 0.8333, 0.1667, 0.2176], ["C", 0.1667, 0.6667, 0.2313], ["C", 0.3333, 0.0, 0.2313], ["C", 0.1667, 0.1667, 0.2313], ["C", 0.3333, 0.5, 0.2313], ["C", 0.5, 0.8333, 0.2313], ["C", 0.5, 0.3333, 0.2313], ["C", 0.6667, 0.6667, 0.2313], ["C", 0.8333, 0.0, 0.2313], ["C", 0.6667, 0.1667, 0.2313], ["C", 0.8333, 0.5, 0.2313], ["C", 0.0, 0.8333, 0.2313], ["C", 0.0, 0.3333, 0.2313], ["H", 0.1667, 0.6667, 0.2544], ["H", 0.3333, 0.0, 0.2544], ["H", 0.1667, 0.1667, 0.2544], ["H", 0.3333, 0.5, 0.2544], ["H", 0.5, 0.8333, 0.2544], ["H", 0.5, 0.3333, 0.2544], ["H", 0.6667, 0.6667, 0.2544], ["H", 0.8333, 0.0, 0.2544], ["H", 0.6667, 0.1667, 0.2544], ["H", 0.8333, 0.5, 0.2544], ["H", 0.0, 0.8333, 0.2544], ["H", 0.0, 0.3333, 0.2544], ["O", 0.155, 0.5665, 0.6722], ["Ti", 0.8474, 0.6566, 0.6883], ["O", 0.4363, 0.2061, 0.8572], ["O", 0.9444, 0.7576, 0.9053], ["O", 0.9888, 0.1047, 0.7973], ["O", 0.3543, 0.8378, 0.8841], ["O", 0.9381, 0.4009, 0.8096], ["O", 0.9867, 0.4956, 0.6272], ["O", 0.5002, 0.1793, 0.6733], ["O", 0.0054, 0.1998, 0.9099], ["O", 0.7222, 0.9698, 0.7715], ["O", 0.1869, 0.497, 0.9221], ["O", 0.5782, 0.0696, 0.8668], ["Si", 0.1659, 0.9927, 0.9529], ["O", 0.2581, 0.7943, 0.8291], ["Ti", 0.9871, 0.1413, 0.8726], ["O", 0.2155, 0.8847, 0.754], ["O", 0.6667, 0.8014, 0.628], ["Si", 0.1647, 0.2116, 0.7968], ["O", 0.2056, 0.2691, 0.7635], ["O", 0.1571, 0.3105, 0.9654], ["Ti", 0.1469, 0.2081, 0.9323], ["O", 0.8773, 0.4815, 0.9128], ["O", 0.3595, 0.8549, 0.6673], ["Si", 0.3473, 0.1422, 0.689], ["Si", 0.0381, 0.4981, 0.7828], ["Si", 0.5082, 0.175, 0.6388], ["O", 0.4487, 0.6098, 0.8967], ["O", 0.5087, 0.0323, 0.6262], ["O", 0.6501, 0.5042, 0.9229], ["O", 0.446, 0.694, 0.6802], ["Si", 0.8236, 0.7923, 0.8936], ["Si", 0.5319, 0.9233, 0.8842], ["O", 0.9859, 0.1104, 0.6717], ["Si", 0.3315, 0.7234, 0.8103], ["O", 0.9342, 0.3078, 0.6706], ["O", 0.2507, 0.1376, 0.8121], ["Ti", 0.0147, 0.7765, 0.7571], ["O", 0.4803, 0.8493, 0.7972], ["Si", 0.3136, 0.6867, 0.6607], ["O", 0.3077, 0.1413, 0.9659], ["Si", 0.2887, 0.4725, 0.9004], ["O", 0.7928, 0.129, 0.9628], ["Si", 0.0013, 0.6442, 0.9033], ["O", 0.2024, 0.4345, 0.8693], ["O", 0.9709, 0.8054, 0.6684], ["O", 0.3125, 0.6758, 0.9653], ["Si", 0.6727, 0.6337, 0.944], ["O", 0.6961, 0.1382, 0.808], ["Si", 0.0872, 0.2851, 0.7427], ["O", 0.9782, 0.6067, 0.7737], ["Si", 0.6421, 0.9863, 0.9505], ["O", 0.5178, 0.5151, 0.6266], ["O", 0.6509, 0.8518, 0.9662], ["Si", 0.9867, 0.473, 0.6614], ["O", 0.8115, 0.6745, 0.9654], ["O", 0.724, 0.3265, 0.8478], ["O", 0.7277, 0.6755, 0.8686], ["O", 0.1973, 0.3559, 0.8145], ["Si", 0.5879, 0.2244, 0.8689], ["O", 0.0336, 0.3888, 0.7578], ["O", 0.8886, 0.9501, 0.8793], ["O", 0.0364, 0.9937, 0.627], ["Ti", 0.5139, 0.8867, 0.6891], ["Si", 0.1008, 0.917, 0.6482], ["O", 0.2111, 0.607, 0.7888], ["Si", 0.2954, 0.4543, 0.8401], ["O", 0.6067, 0.9626, 0.9165], ["O", 0.5256, 0.5549, 0.9641], ["O", 0.8235, 0.1369, 0.6277], ["O", 0.6762, 0.6389, 0.6745], ["Si", 0.8142, 0.268, 0.8286], ["O", 0.6175, 0.2669, 0.903], ["Ti", 0.5506, 0.6506, 0.863], ["O", 0.9207, 0.8754, 0.7682], ["Si", 0.1682, 0.5973, 0.9451], ["O", 0.1605, 0.0411, 0.9208], ["O", 0.0267, 0.5072, 0.9656], ["O", 0.1696, 0.3318, 0.6317], ["O", 0.8803, 0.5132, 0.678], ["O", 0.5084, 0.9967, 0.9656], ["Si", 0.8509, 0.135, 0.662], ["O", 0.0255, 0.0045, 0.9663], ["O", 0.4459, 0.4613, 0.8477], ["O", 0.8035, 0.6542, 0.6253], ["Si", 0.2243, 0.8145, 0.8621], ["O", 0.9174, 0.7084, 0.7244], ["Si", 0.6621, 0.6532, 0.6402], ["O", 0.3085, 0.2685, 0.6833], ["O", 0.51, 0.061, 0.7662], ["O", 0.3281, 0.6607, 0.6272], ["O", 0.6903, 0.3426, 0.9601], ["O", 0.5917, 0.84, 0.8646], ["Ti", 0.152, 0.285, 0.6732], ["O", 0.1425, 0.3431, 0.7105], ["O", 0.7211, 0.7686, 0.9217], ["O", 0.3695, 0.109, 0.7221], ["Si", 0.6042, 0.0078, 0.7857], ["O", 0.6526, 0.3164, 0.6263], ["O", 0.2018, 0.9528, 0.859], ["Si", 0.268, 0.117, 0.8474], ["O", 0.1351, 0.7016, 0.9256], ["O", 0.158, 0.8342, 0.6269], ["Si", 0.7115, 0.3948, 0.9257], ["O", 0.3031, 0.3384, 0.9127], ["O", 0.3635, 0.1717, 0.6257], ["Si", 0.8908, 0.0111, 0.7694], ["O", 0.7019, 0.0295, 0.6785], ["O", 0.1647, 0.8549, 0.9671], ["O", 0.3748, 0.6287, 0.8317], ["O", 0.2176, 0.0062, 0.6727], ["O", 0.8921, 0.2064, 0.8499], ["O", 0.0761, 0.6683, 0.8716], ["Si", 0.3806, 0.9882, 0.7421], ["O", 0.1641, 0.173, 0.8607], ["O", 0.4404, 0.8997, 0.7231], ["O", 0.9526, 0.1177, 0.7413]]}, "definitions": "The barrier for holes is the channel's valence edge less the insulator's, and that for electrons is the insulator's conduction edge less the channel's. By our own rule, the glass's valence edge passes over one filled level for every 20 anions, which in oxides usually puts it 0.2 to 0.7 eV under the highest, and with nitrogen can put it further. Its conduction edge passes over up to as many empty levels that are spread over fewer than ten atoms.", "run_times": ["r²SCAN and HSE06 on the channel's crystal (8 atoms): 8 s on 16 vCPUs (Intel Xeon).", "melt, quench and vibrations of the glass with PET-MAD, 6 runs (120 atoms): 1,881 to 2,859 s each on 4 vCPUs (AMD EPYC).", "r²SCAN relaxation of the glass in the DFT code, 6 runs (120 atoms): 203 to 392 s each on 16 vCPUs (AMD EPYC).", "levels of the glass in the DFT code, once with HSE06 and twice with dielectric-dependent PBE0, 6 runs (120 atoms): 291 to 526 s each on 16 vCPUs (AMD EPYC, Intel Xeon).", "melt and quench of the insulator on the channel with PET-MAD, 10 runs (285 atoms): 1,170 to 2,251 s each on 16 vCPUs (AMD EPYC).", "r²SCAN relaxation of the stack in the DFT code, 10 runs (381 atoms): 179 to 262 s each on 16 vCPUs (AMD EPYC, Intel Xeon)."]}